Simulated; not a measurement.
{"reaction": "[Pt(NH₃)₃(H₂O)]²⁺ ⇌ [Pt(NH₃)₃(OH)]⁺ + H⁺", "what": "Loss of a proton from Pt(II) with 3 × ammonia, at a net charge of +2", "ligand": {"name": "ammonia", "as_a_neutral_molecule": "NH₃", "SMILES_without_its_movable_protons,_and_with_its_donors_numbered": "[NH3:1]"}, "about": "An equilibrium in water at 25 °C and infinite dilution, of the sort that decides what wet etches, cleans and polishes dissolve and keep in solution. A complex here has one central atom, and is given in its lowest form found, with whatever number of bound waters that has. Ions and ligands are crossed to fill series, so many of these species would really precipitate, polymerise or react further, or form too slowly to be seen, and none of that is considered.", "series": ["Loss of a proton from M(II) with 3 × ammonia, at a net charge of +2", "Loss of a proton from Pt(II) with 3 × L, at a net charge of +2", "Loss of a proton from Pt(II) with n × ammonia, at a net charge of +2", "Loss of a proton from Pt(II) with 3 × ammonia, at a net charge of q"], "method": {"solvent": "There are two models of the water, both inside a continuum. The fuller one gives each solute 12 explicit outer waters, beyond any that are bound to its centre. The other has no outer waters. The continuum has no hydrogen bonds, and hydrates small or highly charged ions too weakly, so without outer waters a reaction that neutralises charge is often too favourable by many powers of ten.", "structures": "The learned potential OrbMol-v2, with a cheap continuum and corrections from DFT, searched the number of bound waters, the donors, the protons' places, the shape and the conformation. The lowest forms were then relaxed in B3LYP-D4 by PySCF, in C-PCM water with SMD's radii, with def2-SVP on H to F, def2-TZVP on heavier atoms (less the main groups' f functions), and diffuse functions on N, chalcogens and halogens. They were ranked by their free energy in ωB97M-V, the main method, less 8 kJ/mol for each bound water, which is our estimate of its gain from outer waters. The lowest was given outer waters, as were any close second and any likely form with one or two more bound waters, which may last only among outer ones. The lowest of those was then taken, by that method and the potential's vibrations, or by DFT's own where those were in doubt. It's used in every method. The model with no outer waters uses the form from which that cluster was begun, which needn't be its own lowest. Except under its clusters, a species is described below as it is with no outer waters.", "outer_waters": "The learned potential searched about 250 arrangements of the outer waters on that form, and B3LYP-D4 relaxed the whole of the likeliest cluster in which the solute keeps its protons and ligands. Its vibrations are from one-sided differences of DFT's forces, less the potential's estimate of their anharmonic error. A solute X has the chemical potential of X(H₂O)₁₂, less that of (H₂O)₁₂ at a twelfth of the liquid's concentration. One minimum so stands for the liquid's many arrangements. Bound waters may come off as it relaxes, which leaves more than 12 outer ones, and those further ones are subtracted at water's own chemical potential. The solute's conformation isn't searched again among the waters, so it may keep an inner hydrogen bond that they would really open. A free ligand, or an ion with only water's ligands, usually has the mean of two or three independent searches. Any CCSD(T) value with outer waters is ωB97M-V's, plus what CCSD(T) changes in the reaction without them, in which each proton is for this counted as H₃O⁺ less H₂O. There is none if a species has another form among the waters.", "free_energies": "All methods share the terms for nuclear motion: a rigid rotor with B3LYP-D4's unscaled harmonic vibrations, from differences of its forces, with Grimme's free-rotor entropy for modes under about 100 cm⁻¹. Small imaginary wavenumbers, which waters' nearly free turns often give, count as real. The terms include the spin's multiplicity and the symmetry number, which for a complex and its clusters is that of its donors on the nearest ideal polyhedron, halved if it's chiral and its ligand isn't. A linear complex has the whole molecule's, if that is larger. Other forms, conformers and orbital degeneracy aren't counted. Solutes are at 1 mol/L, and water is the pure liquid.", "energies": "Final energies are single points by PySCF, in the def2-TZVPD basis with density fitting, in SMD's continuum of water at 25 °C, with SMD18's radii for Br and I and at least 2 Å for each metal. Elements past Kr have def2's scalar-relativistic core potentials, and there is no other relativity, no spin–orbit coupling and no counterpoise correction. The second continuum is C-PCM, with 1.2 times the van der Waals radii (1.32 Å for H, and at least 2.4 Å for metals) and no surface tensions. The values in a vacuum are on the same structures. There most ions with two or more negative charges don't bind their last electrons, which only the basis holds in. CCSD(T) is a composite estimate of its basis limit in a vacuum, with ωB97M-V's solvation energy added: Hartree–Fock in quadruple zeta, MP2's correlation extrapolated from triple and quadruple zeta (both by PySCF), and Psi4's DLPNO-CCSD(T) less its local MP2 in triple zeta, with its normal cut-offs, but for a tight one on pairs and looser ones on triples. The bases are jun-cc-pV(n+d)Z for H, B to F and Al to Cl, cc-pwCVnZ for the d block, and aug-cc-pwCVnZ less its highest diffuse shell for the heavier p block, with core potentials from Cu on. The d block's outer cores and the heavier p block's d shells are correlated, and other cores are frozen. On 14 small reactions of ours, the local approximation was 0.014 eV (0.6% of their mean size) from canonical CCSD(T) on average, and at most 0.04 eV (3%), and bound every complex a little too weakly.", "water": "With outer waters, a water molecule's chemical potential is the step from (H₂O)₁₂ to (H₂O)₁₃, by the means of about 16 searches of each. Without them, it's that of one molecule in the continuum, at 55.34 mol/L.", "protons": "With outer waters, the proton's chemical potential is calculated, as the step from (H₂O)₁₂ to H⁺(H₂O)₁₂. Without them it isn't calculated: its hydration free energy is −1112.5 kJ/mol, which Tissandier and colleagues derived from measurements (as given by Kelly, Cramer and Truhlar, J. Phys. Chem. B 111, 408).", "properties": "Charges, spins and Wiberg's bond orders are of ωB97M-V's orbitals in SMD, in intrinsic atomic orbitals that are built on the free atoms' Hartree–Fock orbitals. The frontier levels are that calculation's too, where the lowest empty one is often a diffuse state, and the dipole is about the centre of mass.", "tests": "Of 464 species that were searched again with twice the starts, 13 came out over 14 kJ/mol lower with outer waters, which is 2.5 powers of ten in a constant, and 13 as much higher. The largest fall was 25 kJ/mol. Of 925 searches of outer waters on ions that had several, 1 ended over 25 kJ/mol above their middle one, or the lower of two. Such a stray is left out, but wouldn't be noticed in a complex with a ligand, which nearly always has only one. In 189 reactions with no outer waters, ωB97M-V/def2-QZVPPD was 2.9 kJ/mol from the main method on average (4.2% of their free energies' mean size). In 189 reactions with no outer waters, ωB97M-V by Psi4 was 0.9 kJ/mol from the main method on average (1.3% of their free energies' mean size).", "runs": "The runs below include those on rival forms, whose warnings needn't apply to the forms that are used."}, "results": [{"model": "with 12 outer waters", "equation": "[Pt(NH₃)₃(H₂O)]²⁺ ⇌ [Pt(NH₃)₃(OH)]⁺ + H⁺", "known_error": "Against 183 pKa values of complexes and oxoacids that were measured, or follow from measured constants, ωB97M-V's values with 12 outer waters were 1.6 powers of ten off on average (26% of their mean size), with a mean error of −0.3. The other methods' average misses were: PBE0-D3(BJ) 2.2, r²SCAN-D4 2.6, CCSD(T) 2.1 (on 81). Between like-charged cases that differ only in the ion or the ligand, the 1548 changes were off by 55% of their measured mean size, and 90% of the 1221 of a power of ten or more had the right sign. Within one oxidation state, the 563 changes were off by 80% of their measured mean size, and 85% of the 362 of a power of ten or more had the right sign. The check of ωB97M-V, whose marks were 2 powers of ten, 50% and 85%, was missed. For the 27 with this case's charges, the mean error was −0.4, with a standard deviation of 1.6. Too few have this ion or this ligand to give an error for those.", "scatter": "Independent searches of one solute's outer waters scatter by about 6 kJ/mol, which here is a standard deviation of about 1.4 in the value.", "pKa": {"ωB97M-V": 1.6, "PBE0-D3(BJ)": 1.3, "r²SCAN-D4": 0.6, "CCSD(T)": 0.8}, "agreement": "The 4 methods agree in sign, and span 1.0, or 62% of ωB97M-V's value. They share the structures and the model of the water, whose errors aren't in that spread."}, {"model": "with no outer waters", "equation": "[Pt(NH₃)₃(H₂O)]²⁺ ⇌ [Pt(NH₃)₃(OH)]⁺ + H⁺", "known_error": "Against 184 pKa values of complexes and oxoacids that were measured, or follow from measured constants, ωB97M-V's values with no outer waters were 3.7 powers of ten off on average (61% of their mean size), with a mean error of −1.6. The other methods' average misses were: PBE0-D3(BJ) 3.7, r²SCAN-D4 3.6, LC-ωPBE-D3(BJ) 3.8, CCSD(T) 4.3 (on 98). Between like-charged cases that differ only in the ion or the ligand, the 1583 changes were off by 91% of their measured mean size, and 87% of the 1256 of a power of ten or more had the right sign. Within one oxidation state, the 564 changes were off by 118% of their measured mean size, and 85% of the 363 of a power of ten or more had the right sign. The check of ωB97M-V, whose marks were 2 powers of ten, 50% and 85%, was missed. For the 27 with this case's charges, the mean error was −3.1, with a standard deviation of 2.6. Too few have this ion or this ligand to give an error for those.", "pKa": {"ωB97M-V": 3.1, "PBE0-D3(BJ)": 5.3, "r²SCAN-D4": 3.7, "LC-ωPBE-D3(BJ)": 5.9, "CCSD(T)": 4.0}, "agreement": "The 5 methods agree in sign, and span 2.8, or 90% of ωB97M-V's value. They share the structures and the model of the water, whose errors aren't in that spread.", "in_another_continuum": {"ωB97M-V in C-PCM": 1.8}}], "free_energy's_parts_kJ_per_mol": {"ωB97M-V energy in a vacuum": 618.6, "ωB97M-V SMD solvation": 561.5, "the protons' cited hydration": -1112.5, "B3LYP-D4 nuclear motion, with spin and symmetry": -49.9, "total with no outer waters": 17.6, "ωB97M-V change to the model with outer waters": -8.7, "total with 12 outer waters": 8.9}, "species": [{"species": "[Pt(NH₃)₃(H₂O)]²⁺", "spin": "singlet", "spins_tried": ["singlet"], "coordination_number": 4, "shape": "square planar", "opposite_each_other": ["H₂O and NH₃", "NH₃ and NH₃"], "bonds_to_the_centre": [{"donor": "NH₃", "B3LYP-D4_lengths_Å": [2.032, 2.063, 2.068], "ωB97M-V_bond_orders": [0.51, 0.43, 0.43]}, {"donor": "H₂O", "B3LYP-D4_lengths_Å": [2.091], "ωB97M-V_bond_orders": [0.3]}], "ωB97M-V_charges_e": {"Pt": 0.81, "NH₃, on average": 0.33, "H₂O": 0.22}, "most_positive_proton": {"on": "O", "ωB97M-V_charge_e": 0.452, "B3LYP-D4_bond_length_Å": 0.974}, "ωB97M-V_levels_eV": {"highest filled": -9.84, "lowest empty": 0.628}, "ωB97M-V_dipole_D": 2.42, "ωB97M-V_SMD_solvation_energy_kJ_per_mol": -884.7, "CCSD_T1_diagnostic": 0.0134, "B3LYP-D4_zero_point_energy_kJ_per_mol": 378.7, "symmetry_number": 2, "searched": {"relaxations by the learned potential": 352, "constitutions ranked by DFT": 6, "forms that DFT began to relax": 4}, "B3LYP-D4_harmonic_wavenumbers_cm⁻¹": "18 26 38 100 170 199 203 224 236 437 480 519 538 627 724 755 757 797 817 821 856 1300 1303 1334 1577 1579 1581 1585 1586 1587 1590 3425 3428 3431 3522 3527 3529 3530 3532 3535 3711 3778", "B3LYP-D4_atoms_Å": "Pt 0.000 0.000 0.000; N 1.630 -0.575 -1.070; H 2.512 -0.471 -0.557; H 1.724 -0.029 -1.933; H 1.561 -1.562 -1.344; N -1.193 -0.313 -1.660; H -2.188 -0.200 -1.437; H -1.081 -1.256 -2.050; H -0.982 0.350 -2.414; N 1.164 0.328 1.672; H 1.694 -0.504 1.952; H 1.846 1.082 1.527; H 0.586 0.599 2.475; O -1.653 0.592 1.136; H -2.064 1.412 0.808; H -2.365 -0.073 1.157", "its_clusters_with_outer_waters": [{"hydrogen_bonds_given_to_the_outer_waters": 6, "hydrogen_bonds_taken_from_them": 1, "ωB97M-V_charge_on_them_e": 0.29, "B3LYP-D4_bonds_to_the_centre_Å": {"NH₃": [2.039, 2.066, 2.069], "H₂O": [2.078]}, "ωB97M-V_chemical_potential_less_that_with_no_outer_waters_kJ_per_mol": 1.8}], "the_first_cluster's_B3LYP-D4_atoms_Å": "Pt 0.000 0.000 0.000; N 1.666 -0.690 -0.952; H 2.542 -0.486 -0.431; H 1.753 -0.259 -1.879; H 1.634 -1.703 -1.103; N -1.099 -1.537 -0.834; H -2.110 -1.433 -0.666; H -0.824 -2.451 -0.461; H -0.972 -1.565 -1.860; N 1.078 1.560 0.827; H 1.728 1.227 1.554; H 1.635 2.067 0.132; H 0.456 2.243 1.268; O -1.686 0.732 0.970; H -2.312 1.131 0.298; H -2.193 -0.016 1.417; O 2.920 2.713 4.394; H 3.549 3.353 4.027; H 2.039 3.145 4.314; O 0.439 -0.849 3.444; H 0.243 -1.119 2.530; H -0.094 -0.026 3.565; O -3.275 1.567 -0.982; H -2.637 1.659 -1.731; H -3.769 2.400 -0.936; O -0.750 -1.104 -3.759; H -0.957 -0.162 -3.578; H -1.469 -1.413 -4.330; O -3.042 -1.178 2.173; H -2.519 -1.987 2.287; H -3.181 -0.814 3.088; O -1.200 1.498 -2.791; H -0.895 2.289 -3.265; H -0.552 1.365 -2.070; O -1.080 1.461 3.634; H -1.304 1.499 2.683; H -0.610 2.300 3.843; O -3.188 0.009 4.603; H -2.475 0.658 4.390; H -3.984 0.540 4.755; O 2.914 0.323 3.009; H 2.921 1.171 3.513; H 2.066 -0.127 3.235; O 0.346 3.777 4.202; H 0.243 4.452 3.511; H 0.067 4.217 5.021; O -4.166 -1.084 -0.457; H -3.964 -1.134 0.498; H -3.985 -0.151 -0.691; O 4.042 -0.034 0.560; H 4.719 -0.724 0.626; H 3.691 0.076 1.479"}, {"species": "[Pt(NH₃)₃(OH)]⁺", "spin": "singlet", "spins_tried": ["singlet"], "coordination_number": 4, "shape": "square planar", "opposite_each_other": ["NH₃ and NH₃", "NH₃ and OH"], "bonds_to_the_centre": [{"donor": "NH₃", "B3LYP-D4_lengths_Å": [2.067, 2.07, 2.08], "ωB97M-V_bond_orders": [0.42, 0.42, 0.41]}, {"donor": "OH", "B3LYP-D4_lengths_Å": [2.019], "ωB97M-V_bond_orders": [0.46]}], "ωB97M-V_charges_e": {"Pt": 0.77, "NH₃, on average": 0.29, "OH": -0.65}, "most_positive_proton": {"on": "O", "ωB97M-V_charge_e": 0.375, "B3LYP-D4_bond_length_Å": 0.968}, "ωB97M-V_levels_eV": {"highest filled": -8.927, "lowest empty": 0.749}, "ωB97M-V_dipole_D": 10.17, "ωB97M-V_SMD_solvation_energy_kJ_per_mol": -323.2, "CCSD_T1_diagnostic": 0.0157, "B3LYP-D4_zero_point_energy_kJ_per_mol": 344.5, "symmetry_number": 2, "searched": {"relaxations by the learned potential": 176, "constitutions ranked by DFT": 2, "forms that DFT began to relax": 4}, "B3LYP-D4_harmonic_wavenumbers_cm⁻¹": "48 67 92 102 171 198 202 230 247 471 477 512 537 711 740 746 784 795 811 946 1285 1300 1309 1581 1584 1588 1590 1592 1596 3430 3431 3432 3527 3529 3532 3533 3533 3535 3800", "B3LYP-D4_atoms_Å": "Pt 0.000 0.000 0.000; N -1.605 1.035 0.790; H -2.480 0.537 0.595; H -1.544 1.149 1.807; H -1.701 1.976 0.391; N 1.324 1.381 0.816; H 2.290 1.040 0.868; H 1.063 1.649 1.771; H 1.352 2.247 0.266; N 1.580 -1.065 -0.808; H 2.340 -1.208 -0.133; H 1.989 -0.582 -1.616; H 1.302 -1.997 -1.133; O -1.371 -1.280 -0.749; H -0.950 -1.944 -1.312", "its_clusters_with_outer_waters": [{"hydrogen_bonds_given_to_the_outer_waters": 8, "hydrogen_bonds_taken_from_them": 2, "ωB97M-V_charge_on_them_e": 0.03, "B3LYP-D4_bonds_to_the_centre_Å": {"NH₃": [2.062, 2.067, 2.069], "OH": [2.045]}, "ωB97M-V_chemical_potential_less_that_with_no_outer_waters_kJ_per_mol": -14.0}], "the_first_cluster's_B3LYP-D4_atoms_Å": "Pt 0.000 0.000 0.000; N -1.502 1.165 0.811; H -2.398 0.671 0.827; H -1.299 1.487 1.765; H -1.641 2.004 0.243; N 1.427 0.982 1.119; H 2.224 0.375 1.352; H 1.057 1.364 1.997; H 1.775 1.778 0.572; N 1.513 -1.144 -0.826; H 2.171 -1.473 -0.108; H 2.048 -0.561 -1.484; H 1.167 -1.955 -1.348; O -1.450 -0.869 -1.150; H -1.092 -1.602 -1.686; O -4.002 -0.371 -0.677; H -4.339 -0.975 0.001; H -3.054 -0.651 -0.841; O -2.619 4.171 -0.266; H -3.056 5.018 -0.439; H -3.346 3.498 -0.209; O -4.582 2.276 -0.175; H -5.029 2.275 0.685; H -4.343 1.329 -0.338; O -1.715 0.893 -3.098; H -2.579 0.782 -3.521; H -1.678 0.226 -2.343; O -0.143 4.321 1.101; H 0.472 3.929 0.446; H -1.023 4.274 0.669; O 0.632 -0.135 -4.166; H -0.213 0.293 -3.899; H 1.316 0.303 -3.612; O -0.015 -2.556 -3.016; H 0.244 -1.743 -3.519; H -0.398 -3.159 -3.669; O 2.558 1.076 -2.509; H 2.215 1.841 -1.988; H 3.349 1.403 -2.961; O -0.884 3.370 -2.300; H -1.524 3.673 -1.616; H -1.216 2.485 -2.588; O 1.472 3.198 -1.049; H 1.979 3.979 -1.319; H 0.610 3.258 -1.553; O -0.195 2.532 3.153; H -0.174 3.271 2.493; H -0.331 2.948 4.016; O 3.429 -1.247 1.509; H 4.386 -1.164 1.373; H 3.343 -1.787 2.310"}], "run_times": ["a search by a learned potential (OrbMol-v2, with a cheap continuum), with single points by B3LYP-D4 in C-PCM water in PySCF, 2 runs (3 to 19 atoms): 18 to 147 s each on 8 vCPUs (AMD EPYC, Intel Xeon).", "relaxation of the likeliest forms by B3LYP-D4 in C-PCM water, in PySCF, 2 runs (3 to 16 atoms): 17 to 172 s each on 4 vCPUs (AMD EPYC).", "a search by a learned potential (OrbMol-v2, with a cheap continuum), with single points and forces by B3LYP-D4 in C-PCM water in PySCF, 2 runs (18 to 19 atoms): 126 to 192 s each on 8 vCPUs (AMD EPYC).", "vibrations by B3LYP-D4 in C-PCM water, in PySCF, 3 runs (3 to 15 atoms): 5 to 541 s each on 4 vCPUs (AMD EPYC).", "def2-TZVPD single points in PySCF, in four functionals in SMD water, and in ωB97M-V also in C-PCM and a vacuum, 5 runs (3 to 16 atoms): 11 to 259 s each on 4 vCPUs (AMD EPYC, Intel Xeon).", "vibrations by B3LYP-D4 in C-PCM water, in PySCF (16 atoms): 143 s on 16 vCPUs (AMD EPYC).", "a search of outer waters by a learned potential (OrbMol-v2, with a cheap continuum), 2 runs (51 to 52 atoms): 889 to 1,042 s each on 32 vCPUs (AMD EPYC).", "relaxation with outer waters by B3LYP-D4 in C-PCM water, in PySCF, 2 runs (51 to 52 atoms): 1,022 to 1,246 s each on 16 vCPUs (AMD EPYC, Intel Xeon).", "vibrations with outer waters by B3LYP-D4 in C-PCM water, in PySCF, 4 runs (51 to 52 atoms): 1,369 to 1,879 s each on 32 vCPUs (AMD EPYC, Intel Xeon).", "def2-TZVPD single points in PySCF, in three functionals in SMD water, 2 runs (51 to 52 atoms): 750 to 776 s each on 16 vCPUs (AMD EPYC).", "relaxation of the likeliest forms by B3LYP-D4 in C-PCM water, in PySCF, 2 runs (15 to 18 atoms): 111 to 218 s each on 8 vCPUs (Intel Xeon)."]}